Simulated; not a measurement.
{"material": "amorphous SiZnO₃ on GaN", "family": "amorphous insulators on GaN and silicon carbide", "design": {"channel": "GaN", "host": "Zn", "guest": "Si", "share": 0.5, "nitrogen": 0}, "what": "one cell of amorphous SiZnO₃", "formula": "Zn25O75Si25", "method": "Quenched from the melt with the learned potential PET-MAD, which also gave the vibrations, and relaxed with its cell in r²SCAN (our DFT code). The gap with vibrations is from one snapshot, so its difference from the gap at rest is noisy. A gap is at Γ. It passes over one filled level for every 20 anions, and up to as many empty ones that are spread over fewer than ten atoms. The optical permittivity is from r²SCAN in VASP.", "check_against_measurements": {"summary": "Barriers for holes were compared with 18 photoemission values from three groups, mostly of simple oxides on GaN. A change of insulator within one group's values was 0.63 eV off, against 1.03 eV for predicting no change, but among the metal oxides alone it was hardly better than predicting no change. Barriers for electrons failed the same check (1.6 eV off, no better than no change), and oxynitrides, the interface's own dipole and the other properties are unchecked.", "properties": {"barrier for holes": {"bar": "missed, with an error in a change of 0.63 eV, where 0.5 was allowed and predicting no change gives 1.03", "least_change_taken_as_resolved": "0.65 eV"}}, "failed": {"barrier for electrons": "an error in a change of 1.63 eV, against a bar of 0.50 and 1.60 for predicting no change"}}, "known_limit": "Against 12 measured cases on GaN and SiC, ten of this method's conduction edges were within about 0.8 eV, as often high as low. MgO's was about 3 eV too low, and that of an oxide of Al and Ti 1.5 eV too high. So a change in the barrier for electrons between insulators was no better than predicting none.", "caveats": ["By our own rule, a cell is partly crystallised if its cations' strongest Bragg peak is over half a perfect crystal's. Glassy ones have 0.15 to 0.4 of it, and some lie between.", "The hybrid's gaps of these glasses can miss those of real films by about 2 eV either way. Silica's is 9.9 eV against a measured 8.9 (Afanas'ev and Stesmans, 2000), and MgO's barriers on GaN are 2.3 eV for holes and 0.1 for electrons, against a measured 1.2 and 2.8 (Supardan and colleagues, 2019)."], "quench_ps": 14.7, "partly_crystallised": false, "density_g_cm3": 3.259, "optical_permittivity_zz": 2.543, "gap_ev": {"r2scan": 3.345, "hse06": 4.637, "dielectric_dependent_pbe0": 6.841, "dielectric_dependent_pbe0_with_vibrations": 6.542}, "cations": {"Si": {"anions_around": 4.0, "median_bond_angstrom": 1.626}, "Zn": {"anions_around": 3.84, "median_bond_angstrom": 1.973}}, "largest_force_left_ev_angstrom": 0.043, "structure_from_learned_potential": {"lattice_angstrom": [[12.244, 0.0, 0.0], [0.0, 12.244, 0.0], [0.0, 0.0, 12.244]], "sites_fractional": [["Zn", 0.0173, 0.3621, 0.0283], ["O", 0.1484, 0.501, 0.7628], ["O", 0.1374, 0.054, 0.1603], ["O", 0.9246, 0.992, 0.1318], ["O", 0.5428, 0.8994, 0.1948], ["O", 0.5327, 0.4342, 0.6517], ["O", 0.7635, 0.1172, 0.4695], ["Zn", 0.6017, 0.7757, 0.4999], ["O", 0.3892, 0.9059, 0.3524], ["O", 0.3598, 0.3003, 0.4632], ["O", 0.271, 0.7573, 0.5956], ["O", 0.1972, 0.0063, 0.4019], ["O", 0.7569, 0.8607, 0.4719], ["O", 0.1216, 0.8919, 0.8419], ["Si", 0.8598, 0.0123, 0.7797], ["O", 0.9218, 0.8964, 0.7573], ["Zn", 0.161, 0.0918, 0.6783], ["Si", 0.0353, 0.1662, 0.8674], ["Zn", 0.2722, 0.2525, 0.9004], ["Zn", 0.0784, 0.9376, 0.477], ["O", 0.6632, 0.4491, 0.8729], ["Zn", 0.7042, 0.9905, 0.5525], ["Zn", 0.4147, 0.5778, 0.8879], ["Si", 0.6714, 0.9821, 0.9354], ["Zn", 0.9284, 0.8345, 0.1504], ["Zn", 0.6179, 0.7266, 0.9381], ["Si", 0.0469, 0.0127, 0.0807], ["O", 0.0908, 0.7004, 0.9396], ["O", 0.3926, 0.1661, 0.8929], ["Si", 0.4464, 0.4101, 0.1891], ["Si", 0.885, 0.2794, 0.2358], ["Si", 0.6705, 0.907, 0.1735], ["O", 0.484, 0.6991, 0.6219], ["O", 0.7721, 0.3305, 0.6417], ["Zn", 0.6061, 0.6054, 0.3302], ["Zn", 0.5452, 0.3591, 0.9284], ["Si", 0.3477, 0.2476, 0.3416], ["O", 0.9246, 0.985, 0.4106], ["O", 0.27, 0.8179, 0.9817], ["O", 0.7782, 0.0473, 0.683], ["Zn", 0.1633, 0.118, 0.2906], ["O", 0.9535, 0.5638, 0.3314], ["Si", 0.4578, 0.9704, 0.6343], ["O", 0.334, 0.5071, 0.6524], ["Zn", 0.8197, 0.1868, 0.6184], ["O", 0.121, 0.4958, 0.1267], ["Si", 0.7743, 0.6716, 0.1069], ["O", 0.9989, 0.3104, 0.1735], ["O", 0.4849, 0.0749, 0.7105], ["O", 0.4024, 0.8761, 0.7089], ["Zn", 0.5777, 0.5492, 0.0993], ["Si", 0.2344, 0.4644, 0.0609], ["O", 0.9856, 0.355, 0.6577], ["Si", 0.9263, 0.4523, 0.3921], ["Si", 0.1449, 0.8216, 0.9547], ["O", 0.201, 0.1837, 0.562], ["O", 0.8745, 0.4712, 0.513], ["O", 0.3583, 0.2974, 0.6777], ["O", 0.0687, 0.8821, 0.0491], ["Zn", 0.9862, 0.6966, 0.3833], ["O", 0.3852, 0.7462, 0.2058], ["O", 0.7956, 0.2386, 0.1498], ["Si", 0.8885, 0.116, 0.4284], ["Zn", 0.5573, 0.5649, 0.5776], ["O", 0.2796, 0.5672, 0.9889], ["O", 0.9197, 0.1736, 0.3142], ["O", 0.4998, 0.6487, 0.9986], ["O", 0.2214, 0.2633, 0.2993], ["Si", 0.8267, 0.8958, 0.3682], ["Si", 0.5013, 0.142, 0.8256], ["O", 0.1918, 0.3842, 0.5738], ["O", 0.733, 0.7999, 0.1269], ["O", 0.3676, 0.1169, 0.3504], ["O", 0.9066, 0.683, 0.1176], ["O", 0.6389, 0.8652, 0.8946], ["Zn", 0.8022, 0.5109, 0.8925], ["O", 0.0868, 0.7756, 0.4722], ["O", 0.3667, 0.009, 0.5424], ["Si", 0.2014, 0.4977, 0.6418], ["O", 0.5655, 0.2559, 0.8054], ["Zn", 0.8101, 0.0946, 0.1191], ["O", 0.7463, 0.9525, 0.2742], ["O", 0.9929, 0.2862, 0.8928], ["Zn", 0.0069, 0.4301, 0.8064], ["O", 0.9543, 0.1067, 0.7793], ["O", 0.7023, 0.597, 0.1877], ["O", 0.4387, 0.3003, 0.2634], ["Zn", 0.0569, 0.2899, 0.5308], ["O", 0.8633, 0.5047, 0.7374], ["Zn", 0.1158, 0.3844, 0.2577], ["O", 0.0721, 0.7517, 0.6854], ["O", 0.3192, 0.4368, 0.159], ["Si", 0.8721, 0.4212, 0.6364], ["O", 0.3375, 0.6812, 0.7895], ["O", 0.6876, 0.9968, 0.0729], ["Si", 0.461, 0.8233, 0.2752], ["O", 0.5649, 0.9245, 0.5707], ["O", 0.0403, 0.3814, 0.4002], ["O", 0.0942, 0.9585, 0.6374], ["O", 0.6512, 0.6222, 0.4778], ["O", 0.7443, 0.6407, 0.9814], ["O", 0.5469, 0.7582, 0.3501], ["O", 0.516, 0.3979, 0.0759], ["O", 0.9024, 0.8067, 0.308], ["Si", 0.1463, 0.7205, 0.5785], ["Si", 0.3768, 0.748, 0.6803], ["O", 0.0351, 0.0909, 0.9758], ["Zn", 0.0173, 0.5989, 0.0415], ["Si", 0.2834, 0.285, 0.5691], ["O", 0.5054, 0.5112, 0.2484], ["Si", 0.4155, 0.4153, 0.7083], ["O", 0.9608, 0.1625, 0.5284], ["O", 0.1455, 0.5891, 0.5644], ["O", 0.8444, 0.3775, 0.3158], ["Zn", 0.3592, 0.724, 0.0605], ["O", 0.1569, 0.1692, 0.8128], ["O", 0.7961, 0.0142, 0.8962], ["Zn", 0.1984, 0.6223, 0.8541], ["Zn", 0.657, 0.37, 0.7386], ["Si", 0.3317, 0.0051, 0.4145], ["O", 0.9515, 0.4888, 0.9513], ["O", 0.4162, 0.4297, 0.8394], ["Si", 0.0508, 0.874, 0.7324], ["O", 0.201, 0.3583, 0.9875], ["O", 0.5836, 0.0716, 0.9036]]}, "structure_after_r2scan": {"lattice_angstrom": [[11.942, 0.119, 0.079], [0.119, 12.497, 0.034], [0.079, 0.034, 12.076]], "sites_fractional": [["Zn", 0.0187, 0.3614, 0.0249], ["O", 0.1477, 0.5045, 0.7585], ["O", 0.1385, 0.0618, 0.1494], ["O", 0.9232, 0.9919, 0.1343], ["O", 0.5315, 0.8989, 0.197], ["O", 0.54, 0.4364, 0.6537], ["O", 0.7571, 0.1168, 0.4685], ["Zn", 0.6038, 0.7749, 0.5021], ["O", 0.3854, 0.9058, 0.3663], ["O", 0.3686, 0.299, 0.4627], ["O", 0.278, 0.756, 0.592], ["O", 0.191, 0.0161, 0.3991], ["O", 0.7571, 0.8601, 0.4788], ["O", 0.1314, 0.89, 0.8392], ["Si", 0.8566, 0.0142, 0.7795], ["O", 0.9253, 0.9023, 0.7593], ["Zn", 0.1776, 0.086, 0.6681], ["Si", 0.0312, 0.1654, 0.8598], ["Zn", 0.2617, 0.2554, 0.8942], ["Zn", 0.0758, 0.936, 0.4719], ["O", 0.6617, 0.4455, 0.8837], ["Zn", 0.6963, 0.9933, 0.5504], ["Zn", 0.4203, 0.5777, 0.89], ["Si", 0.6687, 0.981, 0.9389], ["Zn", 0.9359, 0.8359, 0.1501], ["Zn", 0.6142, 0.7328, 0.9434], ["Si", 0.0454, 0.0142, 0.0753], ["O", 0.0925, 0.7043, 0.9402], ["O", 0.3893, 0.1743, 0.8996], ["Si", 0.4526, 0.4065, 0.1926], ["Si", 0.8853, 0.2772, 0.2313], ["Si", 0.6632, 0.9045, 0.1774], ["O", 0.4961, 0.7025, 0.6282], ["O", 0.773, 0.3233, 0.6451], ["Zn", 0.6057, 0.605, 0.3291], ["Zn", 0.5417, 0.3498, 0.9307], ["Si", 0.3546, 0.243, 0.3426], ["O", 0.922, 0.9852, 0.4082], ["O", 0.2779, 0.8138, 0.9846], ["O", 0.769, 0.0443, 0.684], ["Zn", 0.1582, 0.1234, 0.2822], ["O", 0.9473, 0.5636, 0.3326], ["Si", 0.4491, 0.9715, 0.6397], ["O", 0.3383, 0.5123, 0.648], ["Zn", 0.8194, 0.1815, 0.6231], ["O", 0.1212, 0.4967, 0.1319], ["Si", 0.7757, 0.6746, 0.1074], ["O", 0.0042, 0.3046, 0.17], ["O", 0.4743, 0.0747, 0.7155], ["O", 0.3989, 0.8751, 0.7145], ["Zn", 0.5907, 0.5381, 0.093], ["Si", 0.2356, 0.4643, 0.0615], ["O", 0.9897, 0.3547, 0.6545], ["Si", 0.9216, 0.4505, 0.3878], ["Si", 0.151, 0.8209, 0.9542], ["O", 0.201, 0.1952, 0.5623], ["O", 0.8648, 0.4629, 0.5098], ["O", 0.3581, 0.3058, 0.68], ["O", 0.072, 0.8852, 0.0478], ["Zn", 0.9872, 0.692, 0.3832], ["O", 0.3706, 0.7509, 0.2174], ["O", 0.7945, 0.237, 0.1453], ["Si", 0.8852, 0.1146, 0.4265], ["Zn", 0.5673, 0.5658, 0.5811], ["O", 0.2803, 0.5666, 0.9909], ["O", 0.9195, 0.1732, 0.3118], ["O", 0.5026, 0.6457, 0.004], ["O", 0.2257, 0.2598, 0.2997], ["Si", 0.8257, 0.8943, 0.3709], ["Si", 0.498, 0.1428, 0.8288], ["O", 0.1955, 0.3936, 0.5646], ["O", 0.7245, 0.7973, 0.1294], ["O", 0.3762, 0.1149, 0.3572], ["O", 0.9102, 0.6886, 0.1171], ["O", 0.6402, 0.8664, 0.8963], ["Zn", 0.8014, 0.5123, 0.8943], ["O", 0.0894, 0.7777, 0.4659], ["O", 0.3481, 0.0117, 0.554], ["Si", 0.2029, 0.5029, 0.6351], ["O", 0.5684, 0.2507, 0.8061], ["Zn", 0.8046, 0.0938, 0.1198], ["O", 0.7393, 0.9479, 0.2787], ["O", 0.9932, 0.285, 0.8891], ["Zn", 0.0083, 0.4286, 0.8037], ["O", 0.9446, 0.1133, 0.7716], ["O", 0.7069, 0.5952, 0.1874], ["O", 0.4471, 0.2946, 0.2619], ["Zn", 0.0569, 0.2856, 0.5256], ["O", 0.8569, 0.4989, 0.7351], ["Zn", 0.1205, 0.3819, 0.2559], ["O", 0.0736, 0.7563, 0.6824], ["O", 0.3221, 0.4303, 0.1584], ["Si", 0.8699, 0.4151, 0.6348], ["O", 0.3398, 0.6803, 0.7906], ["O", 0.6832, 0.9939, 0.0774], ["Si", 0.4532, 0.8239, 0.2825], ["O", 0.5553, 0.9289, 0.5674], ["O", 0.039, 0.3803, 0.3969], ["O", 0.1, 0.9591, 0.6335], ["O", 0.658, 0.6231, 0.4758], ["O", 0.7466, 0.6443, 0.9799], ["O", 0.5465, 0.7577, 0.3509], ["O", 0.5263, 0.3942, 0.0787], ["O", 0.9052, 0.8071, 0.3096], ["Si", 0.1501, 0.7236, 0.5737], ["Si", 0.3812, 0.7491, 0.6828], ["O", 0.0247, 0.0861, 0.9662], ["Zn", 0.0202, 0.5986, 0.0414], ["Si", 0.2855, 0.293, 0.5682], ["O", 0.5069, 0.5069, 0.2519], ["Si", 0.4177, 0.4204, 0.7083], ["O", 0.9597, 0.1598, 0.5258], ["O", 0.1464, 0.5952, 0.5587], ["O", 0.8426, 0.3775, 0.3076], ["Zn", 0.3611, 0.7174, 0.0697], ["O", 0.157, 0.164, 0.8058], ["O", 0.7953, 0.0151, 0.9001], ["Zn", 0.1978, 0.6211, 0.8518], ["Zn", 0.6608, 0.3689, 0.7473], ["Si", 0.3268, 0.0093, 0.4198], ["O", 0.9553, 0.4896, 0.9509], ["O", 0.4167, 0.433, 0.841], ["Si", 0.0566, 0.8769, 0.7305], ["O", 0.1979, 0.3638, 0.985], ["O", 0.5781, 0.0694, 0.9074]]}, "run_times": ["r²SCAN and HSE06 on the channel's crystal in our DFT code (4 atoms): 11 s on 16 vCPUs (Intel Xeon).", "melt, quench and vibrations of the glass with PET-MAD, 6 runs (125 atoms): 3,108 to 3,259 s each on 4 vCPUs (AMD EPYC).", "r²SCAN relaxation of the glass in our DFT code, 6 runs (125 atoms): 172 to 608 s each on 16 vCPUs (AMD EPYC, Intel Xeon).", "levels of the glass in our DFT code, once with HSE06 and twice with dielectric-dependent PBE0, 6 runs (125 atoms): 510 to 662 s each on 16 vCPUs (AMD EPYC, Intel Xeon).", "melt and quench of the insulator on the channel with PET-MAD, 10 runs (307 atoms): 1,429 to 1,799 s each on 16 vCPUs (AMD EPYC).", "r²SCAN relaxation of the stack in our DFT code, 10 runs (397 atoms): 340 to 1,220 s each on 16 vCPUs (Intel Xeon)."]}